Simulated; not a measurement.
{"defect": "interstitial Cu", "place": "0.5 Å into the amorphous SiO₂ from interface 2, Si₃N₄ under SiO₂", "stack": "SiO₂ on Si₃N₄", "series": ["an interstitial at one place by the interface (at atom O250) in a stack of SiO₂ on Si₃N₄, by its element"], "model": "The clean cell has 264 atoms and is 11.3 × 11.3 Å in the plane. It repeats 14 Å of amorphous Si₃N₄ and 12 Å of amorphous SiO₂, with no vacuum. The two glasses are one small, fully bonded network, of about 2.8 g/cm³ in the nitride and 2.3 in the oxide. 7% of the nitride's atoms are H, which its band edges and permittivity leave out. The cell is one of 48 networks that were annealed by switching bonds under a model of springs, with 11 H atoms on chosen sorts of site. The learned potential PET-MAD relaxed the lowest, and r²SCAN chose among eight for a low energy, a clean gap and a usual density. The cell was aged until 47 anneals and pushes with PET-MAD proposed nothing that r²SCAN put 0.01 eV lower. r²SCAN then relaxed its atoms and its period. A real interface has many local structures, and this is only one.", "method": "Plane-wave PAW DFT in our DFT code, with waves that fade out about a cutoff of 510 eV and end at 561, the one k-point (¼, ¼, ¼) and 0.01 eV of Gaussian smearing. The meta-GGA r²SCAN and the screened hybrid HSE06 each relaxed all the atoms, at a fixed lattice. The learned potential PET-MAD, which knows no charge, relaxed 78 starts near this site and proposed 26 forms. Rough neutral single points, and then the relaxed states' orbitals, suggested which charges could be stable with the Fermi level between about -1.6 and 5.1 eV on HSE06's scale below. No charge past ±4 was tried, nor past ±2 in a cell that differs from the clean one only by an O atom or an added H. r²SCAN relaxed the likeliest forms, and some that were built by rule, with the charge +4, +3, +2, +1, 0 or −1. In each charge that it held, it also relaxed any new form among the lowest two that another learned potential found from those forms and 32 or more distortions. That search had two rounds, whose starts and forms are counted together, repeats included. The second had more and other distortions, and handed up to twice as many forms to r²SCAN. HSE06 relaxed the lowest of them and further starts, with the charge +3, +2, +1, 0 or −1. Each charge's lowest state was then solved again, in every functional, with a free spin and a search for lower electronic states. A charge counts only if it stays at the defect. Its periodic images are removed by this study's own solution of Komsa and Pasquarello's model, with a Gaussian charge and a fitted dipole between layers of calculated permittivity, lined up at the far atoms. As a check, HSE06 relaxed each state again in a cell of twice the area, without that search. A layer's band edges are calculated apart, in the same functional on a k-mesh, and lined up by the potential at its inner atoms. They are the bulk material's, and lack a thin layer's confinement, though a monolayer's are those of the lone sheet. A crystal's have r²SCAN's shift from spin–orbit coupling, which nothing else has, and a glass's lie in the tails of its bands. No energy has vibrations or temperature.", "known_errors": "Against 10 measured levels of dangling bonds at Si and SiC under SiO₂, HSE06 was 0.58 eV off on average (28% of the gap). That failed our check, as it did no better between like cases than predicting no change. On Si its +1/0 levels were on average 0.31 eV too low (28%), and its 0/−1 levels 0.13 eV too high (12%). On SiC those of a C adatom over a second-layer C, which may not be the measured centre, were 2.01 eV too high (62%). Against 46 measured levels of main-group defects in bulk crystals, placed in the middle of such stacks' channels, HSE06 gave a value for 43, and was 0.13 eV off on average (7% of the gap). That missed our marks, but beat predicting no change between like cases. Against 24 measured levels of transition metals placed likewise, HSE06 was 0.18 eV off on average (13% of the gap). That passed our check. Against 9 measured levels in insulators, which are less surely assigned, HSE06 gave a value for 7, and was 0.54 eV off on average (8% of the insulator's calculated gap), mostly too low. That missed our marks, but beat predicting no change between like cases. Against 36 measured valence offsets at insulators, HSE06 was 0.73 eV off on average (36% of their size), mostly too low. That missed our marks, but beat predicting no change between like cases. HSE06's isotropic hyperfine couplings were a median of 22% from 9 measured ones. That missed our marks, but beat predicting no change between like cases. This stack's HSE06 barrier for holes from amorphous Si₃N₄ into amorphous SiO₂, as a mean over its interfaces, is 0.28 eV (11%) under one laboratory's measurement. At the nitride's K centre (a dangling bond on Si with three N behind it), HSE06 had the neutral's spin on that Si, as measured, at 6 of 6 sites, and the measured negative U at 2 of 6 sites (with no value at 1). The mean of its two levels was 1.22 eV too low (27% of the gap). This is no independent check. A 4×4 k-mesh moved r²SCAN's formation energies of seven defects by up to 0.03 eV (about 1%) in a stack on Si that is 12 Å wide, and a Si vacancy's by 0.18 eV (about 5%) in one of 11 Å. The search for forms had one round unless the method says two, and it can miss a lower one, above all in a glass. After one round, a harder search put some charge over 0.1 eV lower in r²SCAN in 18 of 70 random defects, by 0.55 eV on average (19% of those formation energies) and up to 1.3. After two, a third round did so in 8 of 50 others, by 0.47 eV on average (23% of those formation energies) and up to 1.0. A state with fewer than two unpaired electrons had our DFT code's light search for lower electronic states, and its standard one lowered none of 180 such states. In 139 defects, VASP's r²SCAN levels on the same structures differed by 0.02 eV on average (0.8% of the first layer's HSE06 gap).", "notes": ["In charge 0 the atoms ended in different forms in HSE06 and r²SCAN, so part of their difference is one of structure.", "A cell of twice the area moves HSE06's energy of charge −1 by +0.23 eV, so the values aren't converged to better than that.", "The defect may have further levels in its own layer's wider gap, since a charge whose orbital lies in the bands of amorphous Si₃N₄ can't be kept on it here.", "In charge +1 it lies 3.2 Å into the amorphous SiO₂ from interface 2, Si₃N₄ under SiO₂.", "At a level outside the gap of amorphous Si₃N₄, one of the two charges would in time give its carrier to those bands. It stays at the defect here, since this thin cell's gap is wider or its own atoms hold it."], "conventions": "Edges, levels and orbitals count from each functional's own valence edge of amorphous Si₃N₄, where that layer comes nearest to the defect. A formation energy has the Fermi level there, and exchanges atoms with fcc Cu. A solid element has its r²SCAN structure, a dense k-mesh, and no spin unless it's Cr, Mn, Fe, Co or Ni. A hybrid's energy for a metal is a doubtful zero, as the program often warned there of an unstable state, and its search lowered Co and Ni by 0.1 to 0.3 eV an atom. Atoms keep their numbers in the clean stack. The near atoms' places count from the defect's centre, with z across the layers. Each is at its periodic image nearest that, so a bond may cross the cell's edge. An IAO charge is an atom's charge in our DFT code's intrinsic atomic orbitals. A distortion includes any shift of whole layers against each other, which so small a cell can exaggerate.", "band_edges_eV": {"HSE06": {"amorphous Si₃N₄": {"valence": 0.0, "conduction": 4.44}, "amorphous SiO₂": {"valence": -2.33, "conduction": 5.14}}, "HISS": {"amorphous Si₃N₄": {"valence": 0.0, "conduction": 5.27}, "amorphous SiO₂": {"valence": -2.54, "conduction": 6.0}}, "TASK": {"amorphous Si₃N₄": {"valence": 0.0, "conduction": 4.51}, "amorphous SiO₂": {"valence": -2.29, "conduction": 6.21}}, "r²SCAN": {"amorphous Si₃N₄": {"valence": 0.0, "conduction": 3.55}, "amorphous SiO₂": {"valence": -2.11, "conduction": 4.26}}}, "lowest held charges as the Fermi level rises through the gap of amorphous Si₃N₄": {"HSE06": ["+1", "−1"], "HISS": ["+1", "−1"], "TASK": ["+1", "0", "−1"], "r²SCAN": ["+1", "−1"]}, "charge_transition_levels": [{"charges": "+2/+1", "eV": {"HSE06": -0.3, "HISS": -0.09, "TASK": -0.69, "r²SCAN": -0.37}, "against amorphous Si₃N₄": {"under the valence edge": ["HSE06", "HISS", "TASK", "r²SCAN"]}, "in_HSE06": {"both_charges_can_be_the_lowest": true, "mass_weighted_distortion_angstrom_root_u": 36.4, "note": "The two charges differ in their bonds, so the distortion and any relaxation energy include that rebonding, which may have a barrier.", "from the edges of amorphous Si₃N₄, eV": {"over_valence": -0.3, "under_conduction": 4.75}, "from the edges of amorphous SiO₂, eV": {"over_valence": 2.03, "under_conduction": 5.44}, "at the fixed atoms of charge +2": {"vertical_level_eV": 1.03, "relaxation_energy_eV": 1.33}, "eV in a cell of twice the area": -0.29}}, {"charges": "+1/0", "eV": {"HSE06": 3.37, "HISS": 4.16, "TASK": 2.44, "r²SCAN": 2.35}, "against amorphous Si₃N₄": {"in the gap": ["HSE06", "HISS", "TASK", "r²SCAN"]}, "in_HSE06": {"both_charges_can_be_the_lowest": false, "mass_weighted_distortion_angstrom_root_u": 36.0, "note": "The two charges differ in their bonds, so the distortion and any relaxation energy include that rebonding, which may have a barrier.", "from the edges of amorphous Si₃N₄, eV": {"over_valence": 3.37, "under_conduction": 1.07}, "from the edges of amorphous SiO₂, eV": {"over_valence": 5.71, "under_conduction": 1.77}, "at the fixed atoms of charge 0": {"vertical_level_eV": 0.76, "relaxation_energy_eV": 2.61}, "eV in a cell of twice the area": 3.36}}, {"charges": "+1/−1", "eV": {"HSE06": 3.12, "HISS": 3.73, "TASK": 2.63, "r²SCAN": 2.31}, "against amorphous Si₃N₄": {"in the gap": ["HSE06", "HISS", "TASK", "r²SCAN"]}, "in_HSE06": {"both_charges_can_be_the_lowest": true, "mass_weighted_distortion_angstrom_root_u": 40.3, "note": "The two charges differ in their bonds, so the distortion and any relaxation energy include that rebonding, which may have a barrier.", "from the edges of amorphous Si₃N₄, eV": {"over_valence": 3.12, "under_conduction": 1.32}, "from the edges of amorphous SiO₂, eV": {"over_valence": 5.45, "under_conduction": 2.02}, "eV in a cell of twice the area": 3.23}}, {"charges": "0/−1", "eV": {"HSE06": 2.86, "HISS": 3.31, "TASK": 2.81, "r²SCAN": 2.27}, "against amorphous Si₃N₄": {"in the gap": ["HSE06", "HISS", "TASK", "r²SCAN"]}, "in_HSE06": {"both_charges_can_be_the_lowest": false, "mass_weighted_distortion_angstrom_root_u": 11.3, "note": "The two charges differ in their bonds, so the distortion and any relaxation energy include that rebonding, which may have a barrier.", "from the edges of amorphous Si₃N₄, eV": {"over_valence": 2.86, "under_conduction": 1.58}, "from the edges of amorphous SiO₂, eV": {"over_valence": 5.2, "under_conduction": 2.28}, "at the fixed atoms of charge −1": {"vertical_level_eV": 1.3, "relaxation_energy_eV": 1.57}, "eV in a cell of twice the area": 3.1}}], "U = E(q+1) + E(q−1) − 2E(q), in eV, by q": {"+1": {"HSE06": 3.68, "HISS": 4.24, "TASK": 3.13, "r²SCAN": 2.72}, "0": {"HSE06": -0.51, "HISS": -0.84, "TASK": 0.37, "r²SCAN": -0.08}}, "charge_states": [{"charge": "+2", "formation_energy_eV": {"HSE06": 0.19, "HISS": -0.66, "r²SCAN": 1.23}, "in_HSE06": {"net_spin_moment_mu_B": 1, "atoms": [{"atom": "Cu265", "bonds_angstrom": {"N57": 1.944, "O260": 1.988, "O231": 2.038, "N20": 2.099}, "bond_angles_degrees": [77.6, 78.2, 91.3, 102.4, 143.5, 153.9], "iao_charge": 1.23}], "new_bonds_angstrom": {"N20–Cu265": 2.1, "N57–Cu265": 1.94, "O231–Cu265": 2.04, "O260–Cu265": 1.99}, "largest_move_of_a_host_atom_angstrom": {"within 5 Å": 0.24, "beyond": 0.1}, "hirshfeld_spins": {"Cu265": 0.62, "N57": 0.12, "N20": 0.1}, "hyperfine_couplings_MHz": [{"atom": "Cu265", "isotope": "Cu-63", "isotropic": -320.7, "principal_values": [-789.7, -180.5, 8.1]}, {"atom": "O260", "isotope": "O-17", "isotropic": -38.5, "principal_values": [-53.7, -31.0, -30.9]}, {"atom": "N57", "isotope": "N-14", "isotropic": 26.4, "principal_values": [18.5, 18.6, 42.1]}, {"atom": "O231", "isotope": "O-17", "isotropic": -27.9, "principal_values": [-42.1, -20.9, -20.8]}], "localised_orbitals": [{"eV": 0.34, "spin": "down", "filling": 0.0, "share_on_the_near_atoms": 0.93, "largest_shares": {"Cu265": 0.6, "N57": 0.11, "N20": 0.1}}], "included_correction_for_periodic_images_eV": 0.6, "near_atoms_angstrom": {"Cu265": [-0.14, 0.49, 0.67], "O231": [0.98, 0.14, -0.99], "O260": [-0.54, -1.35, 1.3], "Si137": [1.01, -1.57, -1.31], "N20": [1.28, 2.03, 0.76], "Si153": [2.24, 1.1, -0.39], "O215": [-2.25, -0.02, -1.21], "O203": [-0.41, -1.72, -1.99], "N57": [-0.46, 1.22, 2.45], "O263": [1.08, -2.62, -0.08], "Si101": [0.85, -2.36, 1.48], "O192": [3.06, -0.14, 0.2], "O250": [-2.54, 1.55, 0.81], "Si187": [-1.65, -0.82, -2.52], "Si92": [-2.05, -2.09, 1.13], "Si177": [1.23, 1.88, 2.49], "O208": [2.22, -1.76, 2.05]}}, "change of HSE06's formation energy in a cell of twice the area, eV": -0.01}, {"charge": "+1", "formation_energy_eV": {"HSE06": -0.11, "HISS": -0.75, "r²SCAN": 0.86}, "in_HSE06": {"net_spin_moment_mu_B": 0, "atoms": [{"atom": "Cu265", "bonds_angstrom": {"O216": 1.965, "O206": 1.985}, "bond_angles_degrees": [152.7], "iao_charge": 0.74}], "new_bonds_angstrom": {"O206–Cu265": 1.99, "O216–Cu265": 1.97}, "largest_move_of_a_host_atom_angstrom": {"within 5 Å": 0.14, "beyond": 0.04}, "localised_orbitals": [{"eV": -2.04, "spin": "both", "filling": 1.0, "share_on_the_near_atoms": 0.81, "largest_shares": {"Cu265": 0.78}}, {"eV": -1.96, "spin": "both", "filling": 1.0, "share_on_the_near_atoms": 0.47, "largest_shares": {"Cu265": 0.43}}, {"eV": -1.78, "spin": "both", "filling": 1.0, "share_on_the_near_atoms": 0.86, "largest_shares": {"Cu265": 0.78}}, {"eV": -1.3, "spin": "both", "filling": 1.0, "share_on_the_near_atoms": 0.43, "largest_shares": {"Cu265": 0.37}}, {"eV": 4.15, "spin": "both", "filling": 0.0, "share_on_the_near_atoms": 0.72, "largest_shares": {"Cu265": 0.34, "O206": 0.07, "O216": 0.06, "O218": 0.06}}], "included_correction_for_periodic_images_eV": 0.19, "near_atoms_angstrom": {"O231": [1.07, 0.27, -1.19], "O260": [-0.56, -1.34, 1.42], "Si137": [1.04, -1.41, -1.25], "Si153": [2.16, 1.15, -0.34], "O203": [-0.38, -1.67, -1.95], "O215": [-2.35, 0.0, -1.29], "O263": [1.11, -2.47, -0.02], "N20": [1.45, 2.17, 0.82], "N57": [-0.44, 1.21, 2.48], "Si101": [0.81, -2.27, 1.54], "O192": [2.97, -0.12, 0.25], "Si187": [-1.62, -0.82, -2.49], "Si92": [-2.01, -2.04, 1.17], "O250": [-2.62, 1.6, 0.82], "Si177": [1.18, 1.83, 2.45], "O208": [2.22, -1.76, 2.14], "Cu265": [-2.03, 2.88, -2.73], "O216": [-3.53, 2.17, -1.68], "O206": [-1.15, 4.29, -3.82]}}, "change of HSE06's formation energy in a cell of twice the area, eV": 0.0, "higher_forms_without_the_electronic_search": {"HSE06": [{"eV_higher": 0.15, "net_spin_moment_mu_B": 0, "new_bonds_angstrom": {"N57–Cu265": 2.13, "O231–Cu265": 2.15, "O260–Cu265": 2.08}}], "r²SCAN": [{"eV_higher": 0.08, "net_spin_moment_mu_B": 0, "new_bonds_angstrom": {"N57–Cu265": 2.1, "O231–Cu265": 2.13, "O260–Cu265": 2.06}}, {"eV_higher": 0.69, "net_spin_moment_mu_B": 0, "new_bonds_angstrom": {"N46–Si101": 1.9, "N57–Cu265": 2.19, "Si158–O260": 1.69, "O215–Cu265": 2.39, "O231–Cu265": 2.05, "O260–Cu265": 2.1}, "broken_bonds_angstrom": {"N54–Si158": 3.07, "Si101–O260": 3.2}}]}}, {"charge": "0", "formation_energy_eV": {"HSE06": 3.26, "HISS": 3.41, "r²SCAN": 3.2}, "in_HSE06": {"net_spin_moment_mu_B": 1, "atoms": [{"atom": "Cu265", "bonds_angstrom": {"O231": 1.956, "O260": 2.087, "Si137": 2.319}, "bond_angles_degrees": [81.2, 82.7, 162.5], "iao_charge": 0.81}, {"atom": "Si137", "bonds_angstrom": {"O223": 1.606, "O203": 1.623, "O263": 1.662, "Cu265": 2.319}, "bond_angles_degrees": [91.1, 106.6, 108.6, 110.9, 111.8, 126.9], "iao_charge": 1.28, "iao_charge_in_the_clean_stack": 1.82}, {"atom": "O231", "bonds_angstrom": {"Si153": 1.577, "Cu265": 1.956}, "bond_angles_degrees": [94.8], "iao_charge": -0.98, "iao_charge_in_the_clean_stack": -0.9}], "new_bonds_angstrom": {"Si137–Cu265": 2.32, "O231–Cu265": 1.96, "O260–Cu265": 2.09}, "broken_bonds_angstrom": {"Si137–O231": 2.84}, "largest_move_of_a_host_atom_angstrom": {"within 5 Å": 0.76, "beyond": 0.17}, "hirshfeld_spins": {"Cu265": 0.35, "Si137": 0.26, "O231": 0.1, "O263": 0.07}, "hyperfine_couplings_MHz": [{"atom": "Si137", "isotope": "Si-29", "isotropic": -631.3, "principal_values": [-704.0, -595.3, -594.5]}, {"atom": "Cu265", "isotope": "Cu-63", "isotropic": -39.9, "principal_values": [-288.0, 33.8, 134.4]}, {"atom": "O260", "isotope": "O-17", "isotropic": -83.1, "principal_values": [-101.7, -74.0, -73.7]}, {"atom": "O231", "isotope": "O-17", "isotropic": -59.7, "principal_values": [-96.4, -42.0, -40.8]}], "localised_orbitals": [{"eV": -1.49, "spin": "down", "filling": 1.0, "share_on_the_near_atoms": 0.39, "largest_shares": {"Cu265": 0.28, "O231": 0.05, "N17": 0.04}}, {"eV": -1.09, "spin": "down", "filling": 1.0, "share_on_the_near_atoms": 0.55, "largest_shares": {"O231": 0.24, "Cu265": 0.22}}, {"eV": -0.42, "spin": "down", "filling": 1.0, "share_on_the_near_atoms": 0.85, "largest_shares": {"Cu265": 0.49, "O231": 0.1}}, {"eV": 1.55, "spin": "up", "filling": 1.0, "share_on_the_near_atoms": 0.92, "largest_shares": {"Si137": 0.28, "Cu265": 0.27, "O231": 0.11, "O263": 0.08}}, {"eV": 3.9, "spin": "down", "filling": 0.0, "share_on_the_near_atoms": 0.91, "largest_shares": {"Cu265": 0.34, "Si137": 0.23, "O231": 0.09, "O263": 0.06}}], "included_correction_for_periodic_images_eV": -0.01, "near_atoms_angstrom": {"Cu265": [0.0, 0.0, 0.0], "O231": [0.95, 0.97, -1.41], "O260": [-0.58, -1.48, 1.35], "Si137": [0.85, -1.85, -1.11], "O215": [-2.26, -0.09, -1.2], "Si153": [2.16, 1.39, -0.49], "N57": [-0.4, 1.19, 2.4], "O203": [-0.43, -1.89, -2.1], "N20": [1.56, 2.31, 0.86], "O192": [2.93, 0.07, 0.1], "Si101": [0.8, -2.48, 1.42], "O250": [-2.58, 1.57, 0.8], "Si187": [-1.64, -0.89, -2.5], "Si92": [-2.07, -2.16, 1.16], "O263": [0.86, -3.14, -0.06], "Si177": [1.24, 1.86, 2.42], "O208": [2.18, -1.78, 1.81], "O223": [2.22, -1.92, -1.94]}}, "change of HSE06's formation energy in a cell of twice the area, eV": -0.01, "higher_forms_without_the_electronic_search": {"r²SCAN": [{"eV_higher": 0.04, "net_spin_moment_mu_B": 1, "new_bonds_angstrom": {"Si137–Cu265": 2.3, "O231–Cu265": 1.95, "O260–Cu265": 2.07}, "broken_bonds_angstrom": {"Si137–O231": 2.86}}, {"eV_higher": 0.14, "net_spin_moment_mu_B": 1, "new_bonds_angstrom": {"O203–Cu265": 2.39, "O231–Cu265": 1.88, "O260–Cu265": 1.98}, "broken_bonds_angstrom": {"Si137–O231": 3.67}}, {"eV_higher": 0.5, "net_spin_moment_mu_B": 1, "new_bonds_angstrom": {"N57–Cu265": 1.96, "O231–Cu265": 1.91, "O260–Cu265": 2.09}}, {"eV_higher": 0.79, "net_spin_moment_mu_B": 1}]}}, {"charge": "−1", "formation_energy_eV": {"HSE06": 6.13, "HISS": 6.72, "r²SCAN": 5.47}, "in_HSE06": {"net_spin_moment_mu_B": 0, "atoms": [{"atom": "Cu265", "bonds_angstrom": {"Si137": 2.238, "O260": 2.244, "N57": 2.38, "Si153": 2.603}, "bond_angles_degrees": [67.7, 85.6, 94.6, 106.1, 156.9, 158.8], "iao_charge": 0.51}, {"atom": "N54", "bonds_angstrom": {"Si99": 1.598, "Si165": 1.62}, "bond_angles_degrees": [133.5], "iao_charge": -1.19, "iao_charge_in_the_clean_stack": -1.11}, {"atom": "Si158", "bonds_angstrom": {"O260": 1.636, "N38": 1.71, "N66": 1.716, "N57": 1.735}, "bond_angles_degrees": [99.7, 103.6, 105.3, 107.8, 116.8, 121.1], "iao_charge": 1.54, "iao_charge_in_the_clean_stack": 1.46}, {"atom": "Si101", "bonds_angstrom": {"O263": 1.586, "O208": 1.595, "N71": 1.735, "N46": 1.899}, "bond_angles_degrees": [96.8, 107.0, 111.4, 112.8, 113.5, 114.1], "iao_charge": 1.64, "iao_charge_in_the_clean_stack": 1.71}, {"atom": "O260", "bonds_angstrom": {"Si92": 1.604, "Si158": 1.636, "Cu265": 2.244}, "bond_angles_degrees": [97.6, 113.7, 133.2], "iao_charge": -0.93, "iao_charge_in_the_clean_stack": -0.9}, {"atom": "Si137", "bonds_angstrom": {"O223": 1.646, "O203": 1.656, "O263": 1.727, "Cu265": 2.238}, "bond_angles_degrees": [96.3, 103.4, 103.9, 107.2, 115.8, 128.5], "iao_charge": 1.06, "iao_charge_in_the_clean_stack": 1.82}, {"atom": "O231", "bonds_angstrom": {"Si153": 1.544}, "iao_charge": -1.01, "iao_charge_in_the_clean_stack": -0.9}], "new_bonds_angstrom": {"N46–Si101": 1.9, "N57–Cu265": 2.38, "Si137–Cu265": 2.24, "Si153–Cu265": 2.6, "Si158–O260": 1.64, "O260–Cu265": 2.24}, "broken_bonds_angstrom": {"N54–Si158": 3.13, "Si101–O260": 3.25, "Si137–O231": 2.89}, "largest_move_of_a_host_atom_angstrom": {"within 5 Å": 1.3, "beyond": 0.42}, "localised_orbitals": [{"eV": -0.08, "spin": "both", "filling": 1.0, "share_on_the_near_atoms": 0.61, "largest_shares": {"Cu265": 0.43, "N54": 0.13, "O231": 0.12}}, {"eV": 0.01, "spin": "both", "filling": 1.0, "share_on_the_near_atoms": 0.74, "largest_shares": {"Cu265": 0.56}}, {"eV": 0.34, "spin": "both", "filling": 1.0, "share_on_the_near_atoms": 0.83, "largest_shares": {"Cu265": 0.51, "N20": 0.11, "N57": 0.09, "O231": 0.08}}, {"eV": 1.99, "spin": "both", "filling": 1.0, "share_on_the_near_atoms": 0.89, "largest_shares": {"Cu265": 0.4, "Si137": 0.19, "O231": 0.14}}], "included_correction_for_periodic_images_eV": 0.07, "near_atoms_angstrom": {"Cu265": [0.17, -0.01, 0.43], "Si137": [0.85, -1.71, -0.86], "O231": [1.26, 1.0, -1.81], "O260": [-0.89, -1.32, 1.9], "O215": [-2.31, -0.1, -1.15], "Si153": [2.17, 1.31, -0.6], "N57": [-0.45, 1.17, 2.4], "N20": [1.44, 2.18, 0.78], "O203": [-0.4, -1.9, -1.93], "Si187": [-1.58, -0.92, -2.38], "O192": [3.04, 0.08, 0.11], "O250": [-2.68, 1.57, 0.85], "Si177": [1.19, 1.81, 2.4], "Si92": [-2.12, -2.14, 1.27], "Si158": [-0.77, -0.33, 3.2], "O223": [2.2, -1.8, -1.8], "O263": [1.08, -3.22, -0.05], "O208": [2.44, -1.93, 1.85], "Si101": [1.66, -3.25, 1.42], "N66": [0.53, -1.01, 4.1], "N71": [0.46, -3.55, 2.64], "N38": [-2.2, -0.57, 4.09], "N46": [3.14, -4.44, 1.6], "N54": [-0.43, 1.93, 5.34], "Si99": [-1.91, 2.42, 5.01], "Si165": [1.03, 2.63, 5.21]}}, "change of HSE06's formation energy in a cell of twice the area, eV": 0.23, "higher_forms_without_the_electronic_search": {"r²SCAN": [{"eV_higher": 0.08, "net_spin_moment_mu_B": 0, "new_bonds_angstrom": {"N57–Cu265": 2.0, "Si101–Cu265": 2.47, "Si107–O263": 1.64, "Si137–Cu265": 2.29, "O260–Cu265": 2.22}, "broken_bonds_angstrom": {"N18–Si107": 2.9, "Si137–O263": 3.12}}, {"eV_higher": 0.33, "net_spin_moment_mu_B": 0, "new_bonds_angstrom": {"N57–Cu265": 2.28, "Si137–Cu265": 2.26, "Si153–Cu265": 2.61, "O260–Cu265": 2.21}, "broken_bonds_angstrom": {"Si137–O231": 2.8}}, {"eV_higher": 0.67, "net_spin_moment_mu_B": 0, "new_bonds_angstrom": {"O203–Cu265": 2.15, "O231–Cu265": 1.89, "O260–Cu265": 1.99}, "broken_bonds_angstrom": {"Si137–O231": 3.9}}]}}], "charges_tried_and_not_held": {"HSE06": {"+3": "the charge or a change of bonds went elsewhere in the stack"}, "r²SCAN": {"+4": "a hole lay in the stack's own filled states, wholly or in part", "+3": "a hole lay in the stack's own filled states, wholly or in part"}}, "agreement_of_the_functionals": {"formation_energies_of_one_sign": "2 of 4"}, "levels_in_a_second_code_eV": {"about": "Single points in VASP 6.6.1, at 600 eV in r²SCAN and 450 eV in HSE06, on the same structures, in the lowest of the spins tried and with no test of where the charge lies, with the same correction, and lined up with our DFT code's band edges by the middle of the clean cell's gap.", "r²SCAN": {"+2/+1": -0.37, "+1/0": 2.36, "+1/−1": 2.32, "0/−1": 2.28}}, "run_times": ["r²SCAN relaxation in our DFT code (264 atoms): 37 s on 16 vCPUs (AMD EPYC).", "search of the defect's forms with the learned potential PET-MAD, 2 runs (265 atoms): 490 to 687 s each on 16 vCPUs (AMD EPYC).", "r²SCAN single point with a search for lower states in our DFT code (264 atoms): 89 s on 16 vCPUs (AMD EPYC).", "r²SCAN rough single points on the proposed forms in our DFT code, 4 runs (265 atoms): 43 to 209 s each on 16 vCPUs (AMD EPYC 9755).", "r²SCAN relaxation in our DFT code, 40 runs (264 to 265 atoms): 11 to 37 s each on one H100.", "relaxations with a learned potential, and not DFT, 7 runs (265 atoms): 8 to 20 s each on one shared H100.", "r²SCAN single point with a search for lower states in our DFT code, 6 runs (265 atoms): 13 to 20 s each on one H100.", "HSE06 relaxation in our DFT code (264 atoms): 22 s on one H200.", "HSE06 single point with a search for lower states in our DFT code (264 atoms): 29 s on one H200.", "HSE06 relaxation in our DFT code, 12 runs (265 to 529 atoms): 14 to 82 s each on one H100.", "HSE06 single point with a search for lower states in our DFT code (265 atoms): 877 s on 32 vCPUs (AMD EPYC).", "HSE06 single point with a search for lower states in our DFT code, 8 runs (265 atoms): 30 to 133 s each on one H100.", "HISS single point with a search for lower states in our DFT code, 4 runs (265 atoms): 49 to 60 s each on one H100.", "HISS single point with a search for lower states in our DFT code (264 atoms): 62 s on one H200.", "TASK single point with a search for lower states in our DFT code, 4 runs (265 atoms): 15 to 21 s each on one H100.", "TASK single point with a search for lower states in our DFT code (264 atoms): 92 s on 16 vCPUs (AMD EPYC).", "HSE06 relaxation in our DFT code (528 atoms): 490 s on 60 vCPUs (Intel Xeon)."]}